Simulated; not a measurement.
{"title": "A matched pair for the selective deposition of Ru: Ru(EtCp)₂, with BuPO₃H₂ as the inhibitor, on oxidised Mo and on SiOCH", "precursor": "Ru(EtCp)₂ [bis(ethylcyclopentadienyl)ruthenium]", "inhibitor": "BuPO₃H₂ [butylphosphonic acid]", "co-reactant": "H₂ [hydrogen]", "series": ["Selective deposition: Ru(EtCp)₂ [bis(ethylcyclopentadienyl)ruthenium], after BuPO₃H₂ [butylphosphonic acid], on two surfaces. The first is each member in turn, and the second is methylated amorphous SiO₂ (a model of SiOCH), with 2.8 Si–CH₃ and 1.4 OH per nm²", "Selective deposition: Ru(EtCp)₂ [bis(ethylcyclopentadienyl)ruthenium], after each inhibitor, on two surfaces. The first is amorphous MoO₃ with 4.1 OH per nm² (a model of molybdenum's native oxide), and the second is methylated amorphous SiO₂ (a model of SiOCH), with 2.8 Si–CH₃ and 1.4 OH per nm²"], "method": "Plane-wave PAW DFT, on periodic slabs. Learned potentials quenched any glass and proposed the poses and paths, and r²SCAN+rVV10 refined the lowest, so it gives the structures, bond lengths and charges. The other functionals' energies are single points on those structures, with hybrids only where the slab has a gap. A lower pose or path may exist, and only a few sorts of first reaction were searched. On a layer those were up to three sorts at what is left of the surface, and one attack on the inhibitor.", "known_errors": "Such calculations failed our test of whether they predict a measured selectivity. A kinetic rule, which we fixed beforehand, turned their energies into a call of growth on one surface, on the other, or with no selectivity. It was right for 22 of 50 published cases (44%), where always saying “no selectivity” is right for 25. Of the 25 selective cases it got 6 and had 3 backwards, and it called 9 of the other 25 selective. Where all the functionals agreed it was right for 19 of 38. On 24 further cases it got 11, as does that same guess. This tests the slabs, the energies and that rule together, and says nothing of any one energy's accuracy. The simpler comparisons of rates that are given here weren't tested themselves, and neither they nor the methods' agreement should be read as a forecast of whether or where a film grows. Each surface is one small, ideal patch, which is taken to stay as it is. A rate is that of the most reactive site that was found, however scarce, so a face with few such sites can seem as reactive as one with many. Steps, grain boundaries, dirt, later reactions, the precursor's decomposition in the gas and the growth of nuclei are left out, so a ratio of first steps' rates isn't a film's selectivity. This method's transition states missed our check against measurements: r²SCAN+rVV10 put 18 of 19, mostly of small molecules on silicon and metals, lower against the gas than experiments do, and was off by 0.38 eV on average (76% of their mean size, or 3.7 decades in a rate at 250 °C), and rev-vdW-DF2 by 0.30 eV (59%). A second check judged r²SCAN+rVV10's mean errors by pass marks that we fixed beforehand. Its measurements are mostly of small molecules, and its desorptions mostly of weakly bound ones, near 200 K. The 55 free-energy barriers to desorption from metals were 22% off, mostly too high, which passes, but is no better than guessing one value for all (rev-vdW-DF2 was 30% off, mostly too low, and misses). Without Au and Ag r²SCAN+rVV10's error is 32%, which would miss. The 31 on bare oxides and graphite were 18% off, which passes (rev-vdW-DF2 was 29% off, and misses). The 20 prefactors of desorption were 1.5 decades off, mostly too high, which only just passes, but is no better than guessing one value for all. The 16 free-energy barriers to a first reaction on metals were 26% off, mostly too low, which misses (rev-vdW-DF2 was 26% off, mostly too low, and misses). The 14 free-energy barriers to a layer's decomposition on metals were 51% off, mostly too high, which misses, and is no better than guessing one value for all (rev-vdW-DF2 was 50% off, and misses). The worst was four times too high, in a perfect layer that left its fragments no free site, and 3 more layers gave no value. The 10 chances that a precursor reacts at a collision were 4.2 decades off, too high in 8, which misses, and is no better than guessing one value for all (rev-vdW-DF2 was 4.0 decades off, too high in 8, and misses). About half of those references are our estimates from the dose that saturates a face, whereas the calculation is for its best site. The 12 chances that H₂ or CH₄ reacts at a collision with a metal were 1.6 decades off, too high in 12, which passes (rev-vdW-DF2 was 1.0 decades off, too high in 10, and passes). The 43 full layers' densities were 27% off, which misses. On metals the outcome was right for 42 of 43 molecules that react on heating, and 18 of 27 that leave whole, which misses. Another 5 of its slowest cases hadn't ended. No rate was checked for a precursor of Mo, Ru or Hf, on a native oxide, or for any precursor on a layer. The SiOCH slab may not be in its lowest form. ", "definitions": "Energies are electronic ones, in eV, with no zero-point term. A binding energy, a top and a reaction energy count from the surface and the molecule apart, and are negative where they lie lower. A reaction's top is its highest saddle, or what stands in for one, and its products may lie higher still. Its barrier is that top above the whole molecule's bound state, as it's given. No barrier was searched between that state and the gas or a path's start, so the desorption barrier is taken as the binding's size. A reaction's values are those of the site where its path was followed, and its product may lie lower at another. A table of the fastest reaction's rates takes each method's own fastest at each temperature. But on a layer each reaction's way in from the gas was followed too, and gives the top where it's the harder step. A layer's loss counts from the intact layer, with any co-reactant apart. It's that of one of the better-held molecules, so a weaker one may go sooner, and the last ones later. A method that has no value for it is given r²SCAN+rVV10's in the fates. Those and the uptakes are a freshly dosed layer's, before any co-reactant. A star marks what is bound to the surface, and ·H a molecule or ligand that has taken up a hydrogen.", "rates": {"about": "Rates are by transition-state theory, from each named method's energies on r²SCAN+rVV10's structures, with a value for each temperature. The spread is the range of the methods' logarithms. rev-vdW-DF2 and optB88-vdW are close kin, so their agreement shows little. Gases are ideal, with their translation, rigid rotation, symmetry number and spin. Calculated vibrations are r²SCAN+rVV10's harmonic ones, of the whole molecule and of the surface's light atoms that it engages. A small imaginary one counts as real, and any under 50 cm⁻¹ is raised to that. Estimated vibrations come from a rule of ours, which turns a gas's rigid motions into soft vibrations and is fitted to calculated ones, so their prefactors are only typical ones. On 919 calculated states, most of them outside that fit, it misses the free energy's thermal part by 12% on average (about 13-fold in a rate at 280 °C), and by far more with bulky ligands, so it's shifted to match a like calculated state where there is one. For a bulky precursor that is bonded or reacting on an insulator's layer, that shift instead comes from fits of ours to how tightly its structure is held, made on about 4,000 calculated states. With each face left out in turn, they miss those states' thermal part by 5% on average (about threefold in a rate at 250 °C). They're less sure in the most crowded states, and at a top that is no saddle. Every site is taken to cover 0.2 nm², to match the calculated one, to ignore its neighbours and to trap each molecule that strikes it while it's empty. Desorption follows from that by detailed balance. “At once” marks a constant over kT/h, about 10¹³ s⁻¹, where this theory fails and no spread is given. A reaction's rate is how fast an unreacted site is converted for good, if that were its only reaction. A product can fall back until its by-product leaves, or until a further step uses it up, which is assumed to take a second. Only the time that a site spends unreacted is counted, so a rate can exceed that step's. A layer's group that leaves as a molecule counts as lost only once it's in the gas. The rate includes the wait for a molecule, so it can't exceed the collisions, and methods that all reach that limit may still differ on the barrier. Tunnelling, other conformers and a weakly bound molecule's free gliding are left out, so the spread isn't the whole error. These are single steps on an ideal face, and not rates of growth.", "celsius": [150, 250, 350], "pressures_Pa": {"precursor": 10, "inhibitor": 100, "co-reactant": 100}}, "surfaces": {"oxidised Mo": {"is": "amorphous MoO₃ with 4.1 OH per nm² (a model of molybdenum's native oxide)", "note": "This is one patch of 1.5 nm² of one glass, whose sites differ from each other and from other patches'. It has a hollow about 5 Å deep. All of its Mo is Mo(VI), where a real native oxide has lower oxides and the metal beneath it, which can take or give electrons.", "slab's_band_edges_from_the_vacuum_eV": {"r²SCAN+rVV10": {"highest_filled": -8.36, "lowest_empty": -6.07}, "HSE06-D3(BJ)": {"highest_filled": -9.15, "lowest_empty": -5.84}}}, "SiOCH": {"is": "methylated amorphous SiO₂ (a model of SiOCH), with 2.8 Si–CH₃ and 1.4 OH per nm²", "note": "This is one patch of 1.5 nm² of one glass, whose sites differ from each other and from other patches'. It has strained small rings, and hollows about 5 Å deep. Its methyls are all on top, where a real low-k film also has them inside, and often pores.", "slab's_band_edges_from_the_vacuum_eV": {"r²SCAN+rVV10": {"highest_filled": -7.73, "lowest_empty": -1.43}, "HSE06-D3(BJ)": {"highest_filled": -8.57, "lowest_empty": -1.24}}}}, "precursor_on_the_clean_surfaces": {"oxidised Mo": {"cell": "1.46 nm², 105 atoms before the gas, 1×1 k-points and 540 eV", "doubts": ["Some of these results are doubtful; see the notes after them."], "whole_molecule": {"shortest_distances_Å": {"its H to the face's Mo": 3.08}, "bader_charge_of_the_bound_molecule_e": 0.97, "binding_energy_eV": {"r²SCAN+rVV10": -1.49, "rev-vdW-DF2": -1.18, "optB88-vdW": -1.64, "HSE06-D3(BJ)": -1.62, "spread": "0.46 eV (31%)"}, "vibrations": "calculated", "desorption": {"log10_prefactor_per_second_at_250_C": 16.7, "log10_rate_constant_per_second": {"r²SCAN+rVV10": [0.5, 3.7, 5.7], "rev-vdW-DF2": [4.2, 6.6, 8.2], "optB88-vdW": [-1.2, 2.2, 4.5], "HSE06-D3(BJ)": [-1.1, 2.4, 4.6], "spread": [5.4, 4.4, 3.7]}}}, "fastest_reaction_by_r²SCAN+rVV10_at_250_C": {"equation": "O–H* + Ru(EtCp)₂ → O–Ru(EtCp)* + EtCpH", "sort": "exchange of its EtCp with the face's O–H", "lengths_at_its_top_Å": {"O–H, parting": 2.06, "H–C, forming": 1.11, "Ru–O, forming": 2.85}, "reaction_energy_with_the_by_product_in_the_gas_eV": {"r²SCAN+rVV10": 0.47, "rev-vdW-DF2": 0.59, "optB88-vdW": 0.31, "HSE06-D3(BJ)": 0.58, "spread": "0.28 eV (60%)"}, "desorption_barrier_of_the_by_product_eV": {"r²SCAN+rVV10": 1.32, "rev-vdW-DF2": 1.26, "optB88-vdW": 1.45, "HSE06-D3(BJ)": 1.18, "spread": "0.27 eV (20%)"}, "vibrations": "calculated", "log10_prefactor_per_second_at_250_C": 11.7}, "note_on_the_rates": "They take the molecule to wait as the bound ion, whose coverage isn't known. An empty site's rate, which is an upper limit, has a log10 of -0.9 at 250 °C in r²SCAN+rVV10.", "other_reactions": [{"equation": "Ru(EtCp)₂ → C₁₄H₁₇Ru* + H*, by C–H scission", "doubts": ["Some of these results are doubtful; see the notes after them."], "r²SCAN+rVV10": {"reaction_energy_eV": -1.27}, "notes_on_the_results": {"doubts": ["Another proposed path, which might be lower, came to nothing in DFT."]}}], "notes_on_the_results": {"doubts": ["In r²SCAN+rVV10 both the bound molecule and the face have gained spin, so an electron has probably moved between them, and the binding includes that.", "The bound molecule is an ion, with a Bader charge of +1.0 e and no bond to the face.", "D3's coefficients for Mo switch near these structures, by a step of about 0.18 eV for each such atom, so HSE06-D3(BJ)'s values are less sure.", "The program warned of the electronic state or energy of the bound molecule (changed order)."]}}, "SiOCH": {"whole_molecule": {"shortest_distances_Å": {"its C to the face's H": 2.1}, "bader_charge_of_the_bound_molecule_e": 0.03, "binding_energy_eV": {"r²SCAN+rVV10": -0.84, "rev-vdW-DF2": -0.77, "optB88-vdW": -1.1, "HSE06-D3(BJ)": -0.97, "ωB97M-V": -0.9, "spread": "0.33 eV (39%)"}, "vibrations": "calculated", "desorption": {"log10_prefactor_per_second_at_250_C": 17.3, "log10_rate_constant_per_second": {"r²SCAN+rVV10": [8.6, 10.3, 11.4], "rev-vdW-DF2": [9.3, 10.9, 11.9], "optB88-vdW": [5.5, 7.8, 9.3], "HSE06-D3(BJ)": [7.0, 9.0, 10.3], "ωB97M-V": [7.8, 9.6, 10.8], "spread": [3.8, 2.6]}}}, "fastest_reaction_by_r²SCAN+rVV10_at_250_C": {"equation": "O–H* + Ru(EtCp)₂ → O–Ru(EtCp)* + EtCpH", "doubts": ["Some of these results are doubtful; see the notes after them."], "sort": "exchange of its EtCp with the face's O–H", "lengths_at_its_top_Å": {"O–H, parting": 1.24, "H–C, forming": 1.35, "Ru–O, forming": 2.17}, "reaction_energy_with_the_by_product_in_the_gas_eV": {"r²SCAN+rVV10": 1.98, "rev-vdW-DF2": 1.89, "optB88-vdW": 1.57, "HSE06-D3(BJ)": 1.96, "ωB97M-V": 2.02, "spread": "0.45 eV (23%)"}, "desorption_barrier_of_the_by_product_eV": {"r²SCAN+rVV10": 1.73, "rev-vdW-DF2": 1.62, "optB88-vdW": 1.71, "HSE06-D3(BJ)": 1.57, "ωB97M-V": 1.57, "spread": "0.16 eV (9%)"}, "vibrations": "calculated", "log10_prefactor_per_second_at_250_C": 12.2, "notes_on_the_results": {"doubts": ["A stretch of its way has no located saddle, and a higher one may lie there."]}}}}, "inhibitor_on_the_clean_surfaces": {"oxidised Mo": {"cell": "1.46 nm², 105 atoms before the gas, 1×1 k-points and 540 eV", "doubts": ["Some of these results are doubtful; see the notes after them."], "whole_molecule": {"shortest_distances_Å": {"its O to the face's H": 1.52, "its H to the face's O": 1.87}, "bader_charge_of_the_bound_molecule_e": 0.09, "binding_energy_eV": {"r²SCAN+rVV10": -1.81, "rev-vdW-DF2": -1.67, "optB88-vdW": -1.88, "HSE06-D3(BJ)": -1.7, "ωB97M-V": -1.63, "spread": "0.25 eV (14%)"}, "vibrations": "calculated", "desorption": {"log10_prefactor_per_second_at_250_C": 20.1, "log10_rate_constant_per_second": {"r²SCAN+rVV10": [-0.6, 3.4, 6.0], "rev-vdW-DF2": [1.1, 4.8, 7.2], "optB88-vdW": [-1.4, 2.7, 5.5], "HSE06-D3(BJ)": [0.7, 4.4, 6.9], "ωB97M-V": [5.2, 7.6]}}}, "fastest_reaction_by_r²SCAN+rVV10_at_250_C": {"equation": "OH* + BuPO₃H₂ → O₂P(OH)Bu* + H₂O", "doubts": ["Some of these results are doubtful; see the notes after them."], "sort": "condensation of its O–H with the face's O–H group", "reaction_energy_with_the_by_product_in_the_gas_eV": {"r²SCAN+rVV10": -0.24, "rev-vdW-DF2": -0.18, "optB88-vdW": -0.41, "HSE06-D3(BJ)": -0.38, "ωB97M-V": -0.3, "spread": "0.23 eV (96%)"}, "the_same_with_the_product_settled_to_a_lower_form_which_the_rates_do_not_use_eV": {"r²SCAN+rVV10": -0.47, "rev-vdW-DF2": -0.37, "optB88-vdW": -0.59, "HSE06-D3(BJ)": -0.57, "ωB97M-V": -0.56, "spread": "0.22 eV (47%)"}, "desorption_barrier_of_the_by_product_eV": {"r²SCAN+rVV10": 1.22, "rev-vdW-DF2": 1.07, "optB88-vdW": 1.11, "HSE06-D3(BJ)": 1.03, "ωB97M-V": 1.14, "spread": "0.19 eV (16%)"}, "vibrations": "calculated", "notes_on_the_results": {"doubts": ["No barrier was found on the path to its product.", "Its path starts from a shallow minimum 0.39 eV above the bound molecule in r²SCAN+rVV10, so a molecule that has settled needs at least that much.", "Its rate has the by-product leave before the product takes its settled form, which has more bonds to the face. If the two go together, the reaction may last more readily than its rate says, by up to 2.0 decades in r²SCAN+rVV10 at 250 °C."]}}, "other_reactions": [{"equation": "BuPO₃H₂ → O₂P(OH)Bu* + H*, by O–H scission", "doubts": ["Some of these results are doubtful; see the notes after them."], "notes_on_the_results": {"doubts": ["No barrier was found.", "At 250 °C its product mostly falls back.", "Its path starts from a shallow minimum 0.38 eV above the bound molecule in r²SCAN+rVV10, so a molecule that has settled needs at least that much."]}}], "notes_on_the_results": {"doubts": ["D3's coefficients for Mo switch near these structures, by a step of about 0.17 eV for each such atom, so HSE06-D3(BJ)'s values are less sure."]}}, "SiOCH": {"whole_molecule": {"shortest_distances_Å": {"its O to the face's H": 1.67, "its H to the face's O": 1.85}, "bader_charge_of_the_bound_molecule_e": 0.0, "binding_energy_eV": {"r²SCAN+rVV10": -1.29, "rev-vdW-DF2": -1.19, "optB88-vdW": -1.42, "HSE06-D3(BJ)": -1.35, "ωB97M-V": -1.29, "spread": "0.23 eV (18%)"}, "vibrations": "calculated", "desorption": {"log10_prefactor_per_second_at_250_C": 19.5, "log10_rate_constant_per_second": {"r²SCAN+rVV10": [5.1, 7.9, 9.7], "rev-vdW-DF2": [6.4, 8.9, 10.6], "optB88-vdW": [3.6, 6.6, 8.7], "HSE06-D3(BJ)": [4.4, 7.3, 9.3], "ωB97M-V": [5.1, 7.9, 9.7], "spread": [2.8, 2.3]}}}, "fastest_reaction_by_r²SCAN+rVV10_at_250_C": {"equation": "OH* + BuPO₃H₂ → O₂P(OH)Bu* + H₂O", "sort": "condensation of its O–H with the face's O–H group", "lengths_at_its_top_Å": {"O–H, parting": 1.62, "Si–O, parting": 2.16, "H–O, forming": 1.0, "Si–O, forming": 1.68}, "reaction_energy_with_the_by_product_in_the_gas_eV": {"r²SCAN+rVV10": -0.32, "rev-vdW-DF2": -0.29, "optB88-vdW": -0.45, "HSE06-D3(BJ)": -0.42, "ωB97M-V": -0.37, "spread": "0.16 eV (50%)"}, "the_same_with_the_product_settled_to_a_lower_form_which_the_rates_do_not_use_eV": {"r²SCAN+rVV10": -0.58, "rev-vdW-DF2": -0.48, "optB88-vdW": -0.74, "HSE06-D3(BJ)": -0.67, "ωB97M-V": -0.69, "spread": "0.26 eV (45%)"}, "desorption_barrier_of_the_by_product_eV": {"r²SCAN+rVV10": 0.53, "rev-vdW-DF2": 0.46, "optB88-vdW": 0.53, "HSE06-D3(BJ)": 0.48, "ωB97M-V": 0.5, "spread": "0.07 eV (13%)"}, "vibrations": "calculated", "log10_prefactor_per_second_at_250_C": 11.7}, "other_reactions": [{"equation": "BuPO₃H₂ → O₂P(OH)Bu* + H*, by O–H scission, opening one of the face's Si–O bonds", "notes_on_the_results": {"doubts": ["At 250 °C its product mostly falls back.", "A path with a saddle 0.29 eV lower was passed over, for its poorer product or its other stages."]}}]}}, "inhibitor_layers": {"oxidised Mo": {"form": "a layer of PC₄H₁₀O₃ from BuPO₃H₂, held by O–Mo bonds, in place of some of the face's OH (BuPO₃H₂ + OH* → PC₄H₁₀O₃* + H₂O)", "doubts": ["Some of these results are doubtful; see the notes after them."], "molecules_in_the_cell": 5, "molecules_per_nm2": 3.4, "height_Å": 4.7, "bonds_to_the_face": {"O–Mo": {"for_each_molecule": 1.4, "mean_Å": 2.04}, "P–Mo": {"for_each_molecule": 0.2, "mean_Å": 2.72}}, "hydrogen_bonds": {"its O–H to the face's O": {"for_each_molecule": 0.8, "mean_Å": 1.68}}, "share_of_the_face_hidden_from_above": 0.94, "widest_opening_from_above_Å": 1.7, "widest_opening_with_one_missing_Å": 2.6, "energy_of_adding_the_first_eV": {"r²SCAN+rVV10": -0.98, "rev-vdW-DF2": -0.87, "optB88-vdW": -1.01, "HSE06-D3(BJ)": -1.05, "ωB97M-V": -0.83, "spread": "0.22 eV (22%)"}, "loss_by_heat": {"equation": "BuPO₃H₂* → BuPO₃H₂", "doubts": ["Its energy is taken to rise all the way to its products, with no transition state.", "Some of these results are doubtful; see the notes after them."], "reaction_energy_with_the_by_product_in_the_gas_eV": {"r²SCAN+rVV10": 2.48, "rev-vdW-DF2": 2.17, "optB88-vdW": 2.41, "HSE06-D3(BJ)": 2.1, "ωB97M-V": 2.35, "spread": "0.38 eV (15%)"}, "vibrations": "calculated", "log10_rate_per_molecule_per_second": {"r²SCAN+rVV10": [-8.6, -3.0, 0.9], "rev-vdW-DF2": [-5.0, 0.0, 3.3], "optB88-vdW": [-7.8, -2.3, 1.4], "HSE06-D3(BJ)": [-4.1, 0.7, 3.9], "ωB97M-V": [-7.1, -1.7]}, "notes_on_the_results": {"doubts": ["No sound path was joined for this desorption, so a barrier above its products isn't ruled out.", "D3's coefficients for Mo switch near these structures, by a step of about 0.18 eV for each such atom, so HSE06-D3(BJ)'s values are less sure.", "The layer is crowded, in that its weakest molecule gains 0.4 eV less than a lone one in r²SCAN+rVV10. Any one molecule's loss can relieve that, so a fast loss may only thin the layer."]}}, "loss_by_H₂": {"equation": "C₄H₁₀O₃P* + H₂ → BuPO₃H₂ + H*", "doubts": ["An estimate of a top's vibrations is raised by 0.15 eV at 500 K, which is the median excess of the calculated ones in like losses.", "Some of these results are doubtful; see the notes after them."], "reaction_energy_with_the_by_product_in_the_gas_eV": {"r²SCAN+rVV10": 2.05, "rev-vdW-DF2": 1.8, "optB88-vdW": 2.2, "HSE06-D3(BJ)": 1.79, "ωB97M-V": 1.87, "spread": "0.41 eV (20%)"}, "vibrations": "calculated and estimated", "log10_rate_per_molecule_per_second": {"r²SCAN+rVV10": [-13.8, -10.1, -7.9], "rev-vdW-DF2": [-12.8, -9.7, -7.6], "optB88-vdW": [-15.5, -10.8, -8.4], "HSE06-D3(BJ)": [-12.1, -9.1, -7.1], "ωB97M-V": [-18.0, -13.9, -11.1], "spread": [5.9, 4.8, 4.0]}, "notes_on_the_results": {"doubts": ["A constrained structure stands in for its transition state, so its rate is rough.", "D3's coefficients for Mo switch near these structures, by a step of about 0.18 eV for each such atom, so HSE06-D3(BJ)'s values are less sure.", "The layer is crowded, in that its weakest molecule gains 0.4 eV less than a lone one in r²SCAN+rVV10. Any one molecule's loss can relieve that, so a fast loss may only thin the layer."]}}, "notes_on_the_results": {"doubts": ["A proton moved as the first molecule relaxed, so that its energy is that of PC₄H₁₁O₃, and not quite its equation's.", "Its first molecule's energy is -0.97 eV in r²SCAN+rVV10, where the separate calculation of its reactions on the clean face gave -0.24, at another site or in another pose or cell.", "D3's coefficients for Mo switch near these structures, by a step of about 0.18 eV for each such atom, so HSE06-D3(BJ)'s values are less sure."]}}, "SiOCH": {"form": "a layer of PC₄H₁₀O₃ from BuPO₃H₂, held by O–Si bonds, in place of some of the face's OH (BuPO₃H₂ + OH* → PC₄H₁₀O₃* + H₂O)", "doubts": ["Some of these results are doubtful; see the notes after them."], "molecules_in_the_cell": 1, "molecules_per_nm2": 0.7, "height_Å": 2.3, "bonds_to_the_face": {"O–Si": {"for_each_molecule": 1.0, "mean_Å": 1.64}}, "share_of_the_face_hidden_from_above": 0.27, "widest_opening_from_above_Å": 8.3, "face's_protons_left_in_the_cell": {"O–H": 1}, "energy_of_adding_the_first_eV": {"r²SCAN+rVV10": -0.58, "rev-vdW-DF2": -0.48, "optB88-vdW": -0.73, "HSE06-D3(BJ)": -0.67, "ωB97M-V": -0.69, "spread": "0.25 eV (43%)"}, "loss_by_H₂": {"equation": "C₄H₁₀O₃P* + H₂ → BuPO₃H₂ + H*", "reaction_energy_with_the_by_product_in_the_gas_eV": {"r²SCAN+rVV10": 1.68, "rev-vdW-DF2": 1.48, "optB88-vdW": 1.78, "HSE06-D3(BJ)": 1.64, "ωB97M-V": 1.73, "spread": "0.30 eV (18%)"}, "vibrations": "calculated", "log10_rate_per_molecule_per_second": {"r²SCAN+rVV10": [-16.1, -12.4, -9.9], "rev-vdW-DF2": [-15.3, -11.8, -9.4], "optB88-vdW": [-17.2, -13.3, -10.7], "HSE06-D3(BJ)": [-16.0, -12.4, -9.9], "ωB97M-V": [-18.9, -14.7, -11.9], "spread": [3.6, 2.9, 2.5]}}, "notes_on_the_results": {"doubts": ["The layer that we call full hides 27% of the face, not counting the face's own groups, and has an opening 8.3 Å wide. Molecules in another form might fill that."]}}}, "precursor_on_a_full_layer": {"oxidised Mo": {"note": "These take the layer as given, though r²SCAN+rVV10 doesn't show it to stay at 350 °C.", "cell": "1.46 nm², with 185 atoms in the slab and its layer, 1×1 k-points and a cutoff of 540 eV", "doubts": ["Some of these results are doubtful; see the notes after them."], "not_searched": ["The layer leaves no site for exchange of its EtCp with the face's O–H."], "whole_molecule": {"shortest_distances_Å": {"its H to an inhibitor's H": 2.24}, "height_of_its_Ru_above_the_undisturbed_layer's_highest_heavy_atom_Å": 0.6, "bader_charge_of_the_bound_molecule_e": 0.13, "binding_energy_eV": {"r²SCAN+rVV10": -0.77, "rev-vdW-DF2": -0.72, "optB88-vdW": -1.06, "HSE06-D3(BJ)": -0.63, "spread": "0.43 eV (56%)"}, "vibrations": "estimated", "desorption": {"log10_prefactor_per_second_at_250_C": 18.2, "log10_rate_constant_per_second": {"r²SCAN+rVV10": [11.8, 13.0, "at once"], "rev-vdW-DF2": [12.4, "at once", "at once"], "optB88-vdW": [8.2, 10.2, 11.4], "HSE06-D3(BJ)": ["at once", "at once", "at once"]}}}, "other_reactions": [{"equation": "[C₄H₉O₃P]H* + Ru(EtCp)₂ → [C₄H₉O₃P]Ru(EtCp)* + EtCpH, where the inhibitor's group is in square brackets", "doubts": ["Some of these results are doubtful; see the notes after them."], "r²SCAN+rVV10": {"reaction_energy_with_the_by_product_in_the_gas_eV": 2.28}, "notes_on_the_results": {"doubts": ["Other bonds changed too, or an inhibitor was pushed up, and the energies include that."]}}], "notes_on_the_results": {"doubts": ["D3's coefficients for Mo switch near these structures, by a step of about 0.18 eV for each such atom, so HSE06-D3(BJ)'s values are less sure."]}}}, "precursor_on_a_layer_with_one_molecule_missing": {"oxidised Mo": {"note": "These take the layer as given, though r²SCAN+rVV10 doesn't show it to stay at 350 °C.", "cell": "1.46 nm², with 169 atoms in the slab and its layer, 1×1 k-points and a cutoff of 540 eV", "doubts": ["Some of these results are doubtful; see the notes after them."], "whole_molecule": {"shortest_distances_Å": {"its H to an inhibitor's O": 2.52}, "height_of_its_Ru_above_the_undisturbed_layer's_highest_heavy_atom_Å": -0.1, "bader_charge_of_the_bound_molecule_e": 0.26, "binding_energy_eV": {"r²SCAN+rVV10": -1.07, "rev-vdW-DF2": -0.98, "optB88-vdW": -1.38, "HSE06-D3(BJ)": -0.94, "spread": "0.44 eV (41%)"}, "vibrations": "estimated", "desorption": {"log10_prefactor_per_second_at_250_C": 18.2, "log10_rate_constant_per_second": {"r²SCAN+rVV10": [6.8, 9.0, 10.5], "rev-vdW-DF2": [7.9, 9.9, 11.2], "optB88-vdW": [6.0, 8.0], "HSE06-D3(BJ)": [8.4, 10.3, 11.6]}}}, "other_reactions": [{"equation": "O–H* + Ru(EtCp)₂ → O–Ru(EtCp)* + EtCpH", "doubts": ["Some of these results are doubtful; see the notes after them."], "r²SCAN+rVV10": {"reaction_energy_with_the_by_product_in_the_gas_eV": 0.83}, "notes_on_the_results": {"doubts": ["Its saddle wasn't followed down to the reactants and the products.", "The search met a form of the layer that lies 0.31 eV below the one that it was given, and its energies count from that.", "Other bonds changed too, or an inhibitor was pushed up, and the energies include that."]}}], "notes_on_the_results": {"doubts": ["The search met a form of the layer that lies 0.34 eV below the one that it was given, and its energies count from that.", "D3's coefficients for Mo switch near these structures, by a step of about 0.18 eV for each such atom, so HSE06-D3(BJ)'s values are less sure."]}}, "SiOCH": "The cell holds one molecule, so this is the clean surface."}, "comparison": {"about": "These are calculated steps on ideal slabs, and no forecast of whether or where a film grows, even where the methods agree. A rule that we built on such steps called 22 of 50 published cases of selective deposition rightly (44%), where always saying “no selectivity” gets 25. What follows comes from the same states as the rates above. The precursor's uptake is how often an empty site gains it for at least a second. Where the bound molecule stays that long, every collision is assumed to count, less any that a calculated saddle before that state turns back. Otherwise it's the collisions times the chance of its likeliest reaction that leaves its central atom there. It has a range where a product can fall back or carry that atom off, or where the whole molecule, if it ignored its neighbours, would fill most sites but leaves within a second, as the further step that uses that state up takes a second or no time. Where r²SCAN+rVV10 has a by-product leave within that second, its calculated exit is the further step, and gives no range. By our own criterion the inhibitor stays where a lone molecule takes the layer's form within 100 s at 100 Pa, and then can't return to the gas within a second. A form that loses an H to a metal, or an acidic one to a bare metallic nitride's N or a metal's adsorbed O (whose hop to the metal is assumed), stays instead unless it's over 0.2 eV uphill in free energy, with that H adsorbed or gone as H₂ at 0.1 Pa, and always where we lack the H's energy. The layer is then taken to be complete, unless heat removes one of its molecules, or takes one over the top of a scission on a metal (other than a β hydrogen's), within a second, which may only thin it, and the precursor then has no rate. Nor has it where a form that wouldn't last crosses such a top, or loses one of two fragments other than H, sooner than it returns to the gas. Otherwise, where no form stays the surface is taken to be clean, though a few molecules may still break there, and where only another form does, whose layer wasn't calculated, the precursor has no rate. A layer is full by our own cut-off on what a further molecule gains, and a missing molecule's site is as it was before the inhibitor came. Further bonds, cross-links and reactions of a molecule's leftover ligands are left out, and only a few sorts of loss were searched. A form that has given off a by-product is assumed not to return, though on a hydroxylated oxide it might, by taking a neighbouring OH's proton.", "the_inhibitor's_fate": {"oxidised Mo": {"r²SCAN+rVV10": ["stays", "stays", "thins or decomposes"], "rev-vdW-DF2": ["stays", "stays", "thins or decomposes"], "optB88-vdW": ["stays", "stays", "thins or decomposes"], "HSE06-D3(BJ)": ["stays", "thins or decomposes", "thins or decomposes"], "ωB97M-V": ["stays", "stays", "thins or decomposes"]}, "SiOCH": {"note": "These leave out its decomposition, which has no calculated rate.", "r²SCAN+rVV10": ["stays", "stays", "stays"], "rev-vdW-DF2": ["stays", "stays", "stays"], "optB88-vdW": ["stays", "stays", "stays"], "HSE06-D3(BJ)": ["stays", "stays", "stays"], "ωB97M-V": ["stays", "stays", "stays"]}}, "log10_of_the_precursor's_uptake_on_oxidised Mo_over_that_on_SiOCH": {"without the inhibitor": {"r²SCAN+rVV10": ["13.5 to 22.8", "13.6 to 18.6", 10.7], "rev-vdW-DF2": ["12.2 to 22.0", 11.4, 8.9], "optB88-vdW": ["14.4 to 18.1", "11.8 to 14.7", 9.2], "HSE06-D3(BJ)": ["19.5 to 22.8", "13.1 to 18.4", 10.6], "spread": [7.3, 7.2, 1.8]}}, "at_250_C": {"the inhibitor": "By r²SCAN+rVV10, on oxidised Mo the inhibitor stays, and on SiOCH it stays. On oxidised Mo heat removes a better-held molecule of the layer in very roughly 10^3 s (BuPO₃H₂* → BuPO₃H₂, +2.5 eV), which may only thin it, as it's crowded. What that leaves can differ from the calculated gap. On SiOCH the layer that we call full hides only 27% of the face, not counting any groups of the face's own. On SiOCH no rate is given for the layer's loss by heat. By HSE06-D3(BJ), on oxidised Mo it thins or decomposes.", "without the inhibitor": "By r²SCAN+rVV10, on oxidised Mo the precursor is taken up by reacting (O–H* + Ru(EtCp)₂ → O–Ru(EtCp)* + EtCpH), at about 10^-1 s⁻¹, or at about 10^4 s⁻¹ if the whole molecule, which is held as an ion, perhaps only one to a cell, but leaves within a second, is used up at once. On SiOCH the precursor is taken up by reacting (O–H* + Ru(EtCp)₂ → O–Ru(EtCp)* + EtCpH), at under 10^-10 s⁻¹. On SiOCH part of that reaction's way has no calculated top, so the rate may be too high. Its calculated uptake is at least tenfold faster on oxidised Mo by all 4 methods."}}, "run_times": {"about": "Measured hours of all the calculations that this pair draws on, most of which other records share. A card is a GPU.", "programs": ["dft", "dft", "PET-MAD-S 1.6.0", "dft-python", "simple-dftd3 1.7"], "r²SCAN+rVV10": {"core_hours": 2576.28, "card_hours": 1.58}, "rev-vdW-DF2": {"core_hours": 55.01}, "optB88-vdW": {"core_hours": 85.3}, "HSE06-D3(BJ)": {"core_hours": 385.23, "card_hours": 0.25}, "ωB97M-V": {"core_hours": 352.59, "card_hours": 0.38}, "searches, and other runs": {"core_hours": 838.0, "card_hours": 0.39}}}